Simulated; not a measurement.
{"formula": "C4H2O4N2", "space_group": "P2_1/c", "property": "relaxed structure and formation energy", "method": {"name": "r²SCAN+rVV10", "program": "dft", "known_error": "On molecular and organic crystals with hydrogen in our tests, none with a Hubbard U, it put 14 formation energies 0.1 eV per atom below their measured enthalpies, and made volumes 5% too small, on average. Its competing phases and elements may have used any of our builds. Put on one zero, their energies agreed within 0.13 meV per atom in nine of ten, but about one magnetic run in fifty ended in another state."}, "notes": ["The hull is built from a list of measured and predicted phases of these elements, in the same method. Most of those were relaxed by a learned potential and then loosely by DFT, which in a few left the potential's cell as it was.", "The cohesive energy is relative to free atoms, and not to free molecules.", "An organic compound can lie far above the hull and still keep, since its bonds change only over high barriers.", "A label such as C1 counts that element's sites, in the structure's order.", "The formation energy is relative to graphite, H₂ molecules, O₂ molecules and N₂ molecules.", "In a crystal of molecules, the gap in r²SCAN+rVV10 was typically 35 to 45% narrower than by G₀W₀ in our tests."], "values": {"formation_energy_eV_per_atom": -0.675, "energy_above_hull_meV_per_atom": 145, "cohesive_energy_eV_per_atom": 5.38, "band_gap_eV": 2.49, "gap_is_direct": false, "least_direct_gap_eV": 2.52, "density_g_per_cm3": 2.08, "volume_Å3_per_atom": 9.44, "magnetic_order": "none", "dimensions_of_bonding": 0, "is_polar": false, "nearest_neighbours_Å": {"H–N": 1.03, "C–O": 1.21}, "neighbours": {"C1": "1 O at 1.21 Å, 1 N at 1.36 Å (O–C–N 123°) and 1 C at 1.53 Å", "C2": "1 O at 1.21 Å, 1 N at 1.37 Å and 1 C at 1.53 Å", "H": "1 N at 1.03 Å, facing 1 O at 1.93 Å (N–H···O 157°)", "O1": "1 C at 1.21 Å", "O2": "1 C at 1.21 Å", "N": "1 H at 1.03 Å and 2 C at 1.36 and 1.37 Å (C–N–C 125°)"}, "lowest_mixture_of_other_formulas": [{"formula": "C3H3O3N3", "space_group": "C2/c", "share_of_atoms": 0.667, "formation_energy_eV_per_atom": -0.711, "structure_is_from": "the Materials Project"}, {"formula": "CO2", "space_group": "Pa-3", "share_of_atoms": 0.25, "formation_energy_eV_per_atom": -1.384, "structure_is_from": "the Materials Project"}, {"formula": "C", "share_of_atoms": 0.083}], "energy_above_that_mixture_meV_per_atom": 145}, "measured": ["Measured at an unlisted temperature: a = 5.163 Å, b = 8.622 Å, c = 6.578 Å and β = 123.97° (Jia et al., Acta Crystallographica E, 2010; COD 2228286). The relaxed volume is 6.7% smaller. In the measured cell, the relaxed fractional coordinates put every atom but H within 0.10 Å of its measured place, and every H within 0.23 Å. A measured place of H is often rough, above all where it was found with X-rays, which hardly see H and put it too near the atom that it is bonded to.", "Measured: volume 10.12 Å³/atom (293 K, diffraction)."], "structure": {"cell": {"a": 4.961, "b": 8.565, "c": 6.37, "beta": 123.19}, "sites": [["C", "4e", 0.1087, 0.1362, 0.437], ["C", "4e", 0.34, 0.0263, 0.6507], ["H", "4e", 0.3705, 0.6772, 0.3325], ["O", "4e", 0.2179, 0.2485, 0.3916], ["O", "4e", 0.3747, 0.555, 0.7268], ["N", "4e", 0.2113, 0.6021, 0.1926]], "relaxed_in": "r²SCAN+rVV10", "before_relaxation": {"source": "a measured one from the Crystallography Open Database", "space_group": "P2_1/c", "cell": {"a": 5.163, "b": 8.622, "c": 6.578, "beta": 123.97}, "sites": [["C", "4e", 0.1007, 0.1365, 0.4386], ["C", "4e", 0.3292, 0.0281, 0.6461], ["H", "4e", 0.3378, 0.6638, 0.2981], ["O", "4e", 0.2009, 0.249, 0.394], ["O", "4e", 0.3967, 0.5581, 0.7354], ["N", "4e", 0.2081, 0.6005, 0.1856]]}}, "notes_on_the_results": {"notes": ["DFT reaches this structure both by itself and after a learned potential has taken the relaxation's first steps. No distortion of lower symmetry was looked for, except any that an order of spins or orbitals brings, so the crystal may be unstable against one.", "Its volume ends 7% smaller than in the measured structure from which it began. The calculation leaves out thermal and zero-point expansion.", "The strongest bonds, judged by their lengths, form separate C₄H₂O₄N₂ groups, and the shortest contact between those is H–O at 1.93 Å. Between atoms other than H it is C–O at 2.73 Å.", "Another structure of this formula, in space group P2_12_12_1, made of separate C₄H₂O₄N₂ molecules whose atoms are bonded differently, lies 30 meV per atom above the crystal.", "No moments survive from a start with parallel spins.", "The band gap is indirect, from a point near k = (0.5, 0.42, 0) to the zone-boundary point k = (0.5, 0, 0). The least direct gap lies at the zone-boundary point k = (0.5, 0, 0). Here k is in the reciprocal axes of the conventional cell."]}, "run_times": {"relaxation_and_ground_state": ["r²SCAN+rVV10 single point, 2 runs (24 atoms, 48 k-points, spin-polarised): 6 to 7 s each on 16 vCPUs (AMD EPYC).", "r²SCAN+rVV10 relaxation, 4 runs (24 atoms): from 9 s (36 k-points, 5 steps) to 12 s (168 k-points, 2 steps) on 16 vCPUs (AMD EPYC), summing to 44 s.", "r²SCAN+rVV10 single point with band energies, 3 runs (24 atoms, 48 k-points): from 5 s (bands at 9 k-points) to 9 s (bands at 102 k-points) on 16 vCPUs (AMD EPYC), summing to 20 s.", "Together these used 21 vCPU-minutes."]}}